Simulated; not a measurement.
{"formula": "CaInPuCl6", "space_group": "P-31c", "property": "magnetic ground state among collinear orders", "method": {"name": "r²SCAN+U (U = 1 eV on Pu)", "program": "dft", "known_error": "Our tests don't give its error for the magnetic order of a compound of Np or Pu, and it can choose the wrong order, or give one to a crystal that really has none."}, "notes": ["The moments are spins alone, and a site's is that within a sphere whose radius is about 0.4 of its atom's shortest bond.", "The values with spin–orbit coupling rest on a further run, with no atom moved and the spins started along c. All the others leave it out. A small change in an actinide's spin doesn't show that the coupling matters little.", "The moments on plutonium are the spins alone, without the orbital moment, which opposes the spin and is usually as large or larger. The real moments on plutonium, and their order, may be quite different, or they may vanish. With five 5f electrons plutonium's real moment is about 1 μB at most, and with six it is zero, so a larger spin here doesn't mean a larger real moment.", "With spin–orbit coupling a gap in r²SCAN+U is usually too narrow, so it needn't be nearer the real one than the gap without."], "caution": "Some of these results are doubtful; see the notes after them.", "structure": {"cell": {"a": 7.205, "c": 13.233}, "sites": [["Ca", "2c", "1/3", "2/3", 0.25], ["In", "2b", 0, 0, 0], ["Pu", "2d", "2/3", "1/3", 0.25], ["Cl", "12i", 0.0001, 0.3682, 0.6358]], "relaxed_in": "r²SCAN+U (U = 1 eV on Pu)", "starting_structure": "a calculated one from the Alexandria database"}, "values": {"magnetic_order": "ferromagnetic", "kind_of_order_is_decided_in_this_method": false, "net_moment_μB_per_formula_unit": 5.0, "magnetisation_T": 0.2, "site_moments_μB": {"Pu": 4.72}, "with_spin_orbit": {"sizes_of_spin_moments_μB": {"Pu": 4.56}, "net_spin_moment_μB_per_formula_unit": 4.86}, "without_it_on_the_same_k_points": {"sizes_of_spin_moments_μB": {"Pu": 4.72}, "net_spin_moment_μB_per_formula_unit": 5.0}, "list_of_orders": [{"order": "parallel spins", "energy_meV_per_magnetic_atom": 0}, {"order": "spins opposed in none of the Pu–Pu pairs at 7.20 Å and half at 7.80 Å", "energy_meV_per_magnetic_atom": 0.0}, {"order": "spins opposed in none of the Pu–Pu pairs at 7.20 Å and all at 7.80 Å", "energy_meV_per_magnetic_atom": 0.0}, {"order": "spins opposed in half of the Pu–Pu pairs at 7.20 Å and none at 7.80 Å", "energy_meV_per_magnetic_atom": 0.0}, {"order": "spins opposed in all of the Pu–Pu pairs at 7.20 Å and none at 7.80 Å", "energy_meV_per_magnetic_atom": 0.1}]}, "ground_state": {"method": "r²SCAN+U", "program": "dft", "energy_above_hull_meV_per_atom": 32}, "notes_on_the_results": {"notes": ["By their coarse meshes of k-points, the list's energies can be several meV off.", "The magnetic order is undecided, since the lowest states are too close to rank with confidence. One of them has opposed spins and no net moment, and the values are for another. The spins lie 7.2 Å or more apart and hardly couple, so they would be paramagnetic at all but the lowest temperatures.", "This is the lowest state found from nine collinear starts. The list's distances and energies, per Pu, are from rougher runs with fewer k-points, on the structure relaxed from parallel spins. The list leaves out further states, from 0.0 up.", "An order of the f orbitals strains the crystal by up to 0.3% and shifts atoms by up to 0.02 Å, which is averaged out in the structure that is given.", "The electrons with a U may settle in several states, and this is the lowest that a search found in this cell. The orbitals with a U have less symmetry than the starting structure, and the atoms were free to follow. A run that starts from free atoms' orbitals, with high parallel spins, ends instead in a metal. That lies 56 meV per atom above the lowest state that a search of the orbitals finds, with both on a starting guess that a learned potential had relaxed and DFT hadn't."]}}